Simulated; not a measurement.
{"formula": "AgAuIn2S4", "space_group": "I-42m", "property": "Mössbauer parameters", "of": {"nucleus": "197Au"}, "method": {"name": "r²SCAN+rVV10", "program": "dft", "known_error": "Those of linear gold(I) were 11 to 38% too small, and those of square-planar gold(III) up to 1.9 mm/s off, most of all where the measured one is near zero."}, "notes": ["Spin–orbit coupling is left out, which can move the gradients at and beside Au and In. In our tests it moved some heavy elements' by next to nothing, and Bi's in Bi₂Se₃ by over half.", "The line was fitted to shifts from −1.47 to +2.45 mm/s, so one outside that range may be further off.", "The remaining notes are on the crystal's structure and ground state.", "The ground state's two gaps alone don't show whether spin–orbit coupling has inverted the bands.", "r²SCAN+rVV10 puts Cu's and Ag's filled d levels too high, so such a compound's gap is typically 0.6 to 1.1 eV too narrow, and can close."], "structure": {"cell": {"a": 5.677, "c": 11.906}, "sites": [["Ag", "2a", 0, 0, 0], ["Au", "2b", 0, 0, 0.5], ["In", "4d", 0, 0.5, 0.25], ["S", "8i", 0.2477, 0.2477, 0.3729]], "relaxed_in": "r²SCAN+rVV10", "starting_structure": "a calculated one from the Alexandria database"}, "values": {"sites": {"Au": {"isomer_shift_mm_per_s": null, "quadrupole_splitting_mm_per_s": -0.79, "Vzz_1e21_V_per_m2": -7.44, "asymmetry": 0, "Vzz_axis": "along c"}}}, "ground_state": {"method": "r²SCAN+rVV10", "program": "dft", "energy_above_hull_meV_per_atom": 94, "magnetic_order": "none"}, "notes_on_the_results": {"notes": ["The parameters are for atoms at rest. Velocities are for the γ ray of 77.3 keV. The splitting has the sign of eQVzz, for the ground level's tabulated quadrupole moment Q of +547 mb (Stone, IAEA, INDC(NDS)-0833, 2021).", "At Au the isomer shift comes out as −2.90 mm/s.", "By Löwdin's projections in the DFT code, Au's d orbitals hold 9.79 electrons, and dxy + dx²−y² − (dxz + dyz)/2 − dz² is −0.01, with z along the axis of Vzz. These counts move charge from anions to cations, so they compare only between sites with like neighbours, and to about 0.03 electron. A positive imbalance makes Vzz more positive, but uneven p orbitals, which aren't counted, often outweigh it.", "The isomer shift is against a source in Pt, from the density at the nucleus by a straight line that is fitted to the measured shifts of 12 sites. It misses those by nearly a fifth of their range, so the shift isn't given as a value."]}, "run_times": {"this_property": ["r²SCAN+rVV10 single point with electric field gradients (8 atoms, 200 k-points): 22 s on 4 vCPUs (Intel Xeon).", "r²SCAN+rVV10 single point (8 atoms, 200 k-points): 20 s on 4 vCPUs (AMD EPYC).", "Together these used 2.8 vCPU-minutes."]}}